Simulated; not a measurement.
{"formula": "TmIrSn", "space_group": "P-62m", "property": "surface energy and work function", "of": {"face": "(1 0 -1 0)", "termination": "Tm, with Ir at 0.45 Å beneath it as cut"}, "method": {"name": "r²SCAN on a slab", "program": "our DFT code", "known_error": "In our r²SCAN tests, work functions were 0.2 eV too low on average and up to 0.7 (37 faces of 16 crystals), and five elements' mean surface energies within 21% of measurement; compounds' are untested."}, "notes": ["The surface stress is rough: in our test on one face of a metal, it went from 0.8 to 1.9 N/m with the mesh and the thickness.", "The cut breaks 14.0 Tm–Ir (2.97 Å), 14.0 Tm–Sn (3.13 Å) and 7.0 Ir–Sn (2.78 Å) bonds per nm², for the two new faces together.", "The slab is bare and stoichiometric. A learned potential (PET-OMat) chose its cut and starting positions, from which r²SCAN relaxed it. A reconstruction may have been missed, and no other thickness was tried.", "The values leave out spin–orbit coupling.", "The remaining notes are on the crystal's structure and ground state.", "Tm is calculated as trivalent, with its 4f electrons held in the core, so their moment and levels are left out. Its PAW file is pslibrary's, regenerated with an added f projector that was set by agreement with VASP.", "The ground state's values with spin–orbit coupling are our DFT code's without it, plus the changes that VASP finds in r²SCAN, since our DFT code can't add it with our PAW files that hold 4f electrons in the core."], "caution": "The crystal's structure or ground state is in some doubt; see the notes after the results.", "structure": {"cell": {"a": 7.446, "c": 3.827}, "sites": [["Tm", "3f", 0.4037, 0, 0], ["Ir", "1a", 0, 0, 0], ["Ir", "2d", "1/3", "2/3", 0.5], ["Sn", "3g", 0.737, 0, 0.5]], "relaxed_in": "r²SCAN", "starting_structure": "a calculated one from the Materials Project", "slab": {"atoms": 18, "thickness_A": 12.9, "surface_cell": {"a": 3.83, "b": 7.45, "gamma": 90.0}}}, "values": {"surface_energy_J_per_m2": 1.5, "work_function_eV": 3.72, "tensile_surface_stress_averaged_over_directions_N_per_m": 1.7, "outer_atoms_move_out_from_slab_middle_A": {"Tm": -0.2}}, "ground_state": {"method": "r²SCAN", "program": "our DFT code", "energy_above_hull_meV_per_atom": 0, "magnetic_order_without_4f_moments": "none"}, "notes_on_the_results": {"notes": ["The remaining notes are on the crystal's structure and ground state.", "Learned potentials relaxed some other structures of this formula and put them higher, and DFT didn't calculate them, so one may still be lower."]}, "run_times": {"this_property": ["The learned potential PET-OMat, first guess at the structure, which DFT may not use (9 atoms): 12 s on 4 vCPUs (Intel Xeon).", "The learned potential PET-OMat, screening and relaxations of candidate slabs, 3 runs (at most 112 atoms): from 20 s (1 face) to 2.4 min (11 faces) on 16 vCPUs (Intel Xeon), summing to 3.3 min.", "Our DFT code, r²SCAN relaxation in a fixed cell, 3 runs (cell with vacuum): from 38 s (18 atoms, 50 k-points, 6 steps) to 85 s (36 atoms, 25 k-points, 6 steps) on 16 vCPUs, summing to 3.1 min.", "Our DFT code, r²SCAN single point, 3 runs (cell with vacuum): from 30 s (18 atoms, 120 k-points) to 70 s (36 atoms, 49 k-points) on 16 vCPUs (AMD EPYC), summing to 2.3 min.", "Our DFT code, r²SCAN single point, 3 runs (9 atoms): from 35 s (1,088 k-points) to 2.2 min (1,225 k-points) on 4 vCPUs (AMD EPYC), summing to 4.9 min.", "Together these used 2.6 vCPU-hours.", "These runs were for 3 cuts of its faces together."]}}